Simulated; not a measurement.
{"title": "The residual resistivity of amorphous W36Si24N40", "composition, at.%": {"W": 35.7, "Si": 24.3, "N": 40.0}, "series": ["The residual resistivity of amorphous W–Si–N with W:Si about 3:2", "The residual resistivity of amorphous W–Si–N with about 40 at.% N"], "method": "The Kubo–Greenwood formula, summed by our own script on the levels and velocities of plane-wave PAW DFT in VASP 6.6.1, in r²SCAN, PBEsol and LDA, all on structures that PBEsol relaxed at 520 eV on 2×2×2 k-points. Each method has one self-consistent run on each cell, on 8 other inequivalent k-points, at 400 eV, with a Gaussian smearing of 0.1 eV and the PBE PAW datasets N, Si and W. The runs have no spin, and no moments were tried. A periodic cell conducts perfectly by itself, so each one's conductivity, as a mean over directions, was summed with an added scattering rate η of 0.1 to 0.5 eV (a Lorentzian's half width), and fitted to 1/(ρ + aη) + cη. The result is the cells' mean ρ, and the extrapolation is our own. The atoms are at rest, so it leaves out phonons, as well as grain boundaries, surfaces, spin–orbit coupling and localisation beyond the cell.", "structures found by": "Three glasses of 140 atoms in a cube were quenched on the learned potential PET-MAD-XS, which has no spin, with every mass set to 40 u. Each random packing was held at 4200 K for 4 ps, cooled to 1260 K at a fixed volume, in 20 ps, and then further at zero pressure. The learned potential PET-MAD relaxed its atoms, and PBEsol then relaxed those and its volume. That is a far faster quench than any real one, and a deposited film may be less dense, differently ordered, partly crystalline or of several phases.", "our tests": "We haven't tested the size of the glass's cell, or the speed of its quench.", "lab check": "This method missed its lab check on glasses. r²SCAN (or PBEsol, for one with moments) was off by a factor of 1.5 on average, where our limit for passing is 1.35, against the measured resistivities of 14 amorphous alloys of transition metals with Si, Al or N. It was too low for 12 of them, and sevenfold too low for the richest in Si. It also put two of Ti with Si in the wrong order, among three pairs that differ only in composition. All were of two elements, only one had N, and none had Cu, Ru, Rh, Ir, B, C, O or two transition metals.", "doubts": ["In our lab check, glasses with 65% of Si or more came out too low, by up to sevenfold.", "Some of these results are doubtful; see the notes after them."], "results": {"r²SCAN": {"the residual resistivity, in µΩ·cm": 461, "the same from each cell alone, µΩ·cm": [500, 391, 492], "the same from η of 0.2 to 0.6 eV, µΩ·cm": 439, "states at the Fermi level, per eV and atom": 0.28}, "PBEsol": {"the residual resistivity, in µΩ·cm": 409, "the same from each cell alone, µΩ·cm": [442, 356, 429], "the same from η of 0.2 to 0.6 eV, µΩ·cm": 391, "states at the Fermi level, per eV and atom": 0.32}, "LDA": {"the residual resistivity, in µΩ·cm": 405, "the same from each cell alone, µΩ·cm": [439, 353, 423], "the same from η of 0.2 to 0.6 eV, µΩ·cm": 388, "states at the Fermi level, per eV and atom": 0.32}}, "the methods' range, as % of their mean": 13, "each element's rough share of the states at the Fermi level within the atoms' spheres, in r²SCAN, %": {"W": 84, "Si": 5, "N": 11}, "the relaxed cells, in PBEsol": {"density, g/cm³": 10.3, "shortest and typical distance from an atom of the first element to the nearest of the second, Å": {"Si–Si": [2.3, 2.66], "Si–W": [2.35, 2.55], "Si–N": [1.68, 1.78], "W–W": [2.5, 2.69], "W–N": [1.81, 2.02], "N–N": [2.39, 2.63]}}, "the first cell": {"vectors, Å": [[12.115, 0.0, 0.0], [0.0, 12.115, 0.0], [0.0, 0.0, 12.115]], "atoms, Å": [["N", 4.06, 6.6, 3.15], ["N", 3.53, 6.59, 5.71], ["N", 1.83, 6.98, 1.57], ["N", 1.92, 1.87, 9.19], ["N", 10.74, 5.36, 7.27], ["N", 6.8, 4.25, 8.94], ["N", 1.67, 5.07, 3.92], ["N", 4.87, 0.97, 4.7], ["N", 11.63, 3.26, 4.97], ["N", 8.02, 5.18, 11.61], ["N", 5.15, 3.86, 0.36], ["N", 8.38, 6.78, 8.51], ["N", 11.3, 6.47, 4.54], ["N", 6.93, 9.42, 11.57], ["N", 10.31, 4.21, 0.36], ["N", 10.18, 9.97, 0.5], ["N", 9.38, 7.87, 10.89], ["N", 1.06, 5.17, 6.54], ["N", 0.58, 5.09, 9.36], ["N", 2.25, 1.72, 4.61], ["N", 1.4, 2.78, 1.97], ["N", 3.93, 9.27, 3.41], ["N", 9.36, 11.49, 4.32], ["N", 0.25, 8.71, 11.65], ["N", 4.86, 6.95, 8.28], ["N", 1.61, 10.81, 2.56], ["N", 11.8, 0.51, 4.76], ["N", 7.63, 3.22, 1.21], ["N", 2.84, 11.19, 4.76], ["N", 11.85, 6.22, 11.64], ["N", 2.95, 1.8, 11.71], ["N", 6.36, 11.09, 5.23], ["N", 6.51, 6.86, 1.93], ["N", 4.5, 9.54, 6.32], ["N", 1.54, 8.4, 4.35], ["N", 0.46, 0.26, 11.28], ["N", 6.53, 9.81, 2.3], ["N", 0.55, 10.47, 5.77], ["N", 3.3, 4.36, 10.1], ["N", 0.55, 2.99, 11.39], ["N", 11.54, 8.35, 2.28], ["N", 4.24, 11.5, 2.29], ["N", 2.22, 6.87, 8.41], ["N", 5.57, 2.35, 10.37], ["N", 10.87, 10.42, 7.7], ["N", 2.72, 4.51, 0.84], ["N", 3.77, 1.72, 2.09], ["N", 9.96, 2.09, 2.0], ["N", 10.43, 3.73, 9.4], ["N", 2.47, 6.71, 11.04], ["N", 8.79, 8.06, 1.86], ["N", 6.84, 9.95, 7.94], ["N", 0.1, 8.11, 6.98], ["N", 8.48, 2.57, 10.71], ["N", 4.24, 8.68, 0.89], ["N", 11.14, 7.68, 9.17], ["Si", 6.25, 2.0, 5.07], ["Si", 3.48, 4.24, 7.21], ["Si", 8.56, 1.08, 4.42], ["Si", 1.15, 2.1, 7.63], ["Si", 2.34, 9.81, 3.73], ["Si", 5.8, 7.1, 10.95], ["Si", 3.23, 11.15, 10.51], ["Si", 9.83, 11.12, 9.8], ["Si", 2.3, 9.85, 8.5], ["Si", 11.87, 9.12, 8.4], ["Si", 10.75, 5.06, 1.92], ["Si", 3.68, 7.08, 1.45], ["Si", 2.9, 2.8, 1.03], ["Si", 9.51, 11.52, 0.84], ["Si", 7.95, 7.02, 6.75], ["Si", 1.16, 7.16, 12.08], ["Si", 11.66, 11.97, 8.42], ["Si", 4.78, 9.87, 2.05], ["Si", 7.41, 4.94, 5.52], ["Si", 8.93, 0.48, 7.35], ["Si", 10.13, 3.79, 7.65], ["Si", 8.74, 5.3, 3.36], ["Si", 2.17, 5.63, 9.66], ["Si", 8.73, 3.68, 12.03], ["Si", 10.92, 1.0, 11.55], ["Si", 5.37, 0.78, 7.77], ["Si", 3.24, 5.59, 4.31], ["Si", 1.28, 8.89, 6.02], ["Si", 11.79, 9.6, 1.05], ["Si", 1.49, 1.65, 10.86], ["Si", 9.37, 8.08, 9.08], ["Si", 4.85, 3.95, 4.83], ["Si", 11.12, 7.6, 10.92], ["Si", 9.05, 8.91, 5.23], ["W", 6.11, 2.13, 0.19], ["W", 4.96, 5.16, 9.15], ["W", 8.63, 8.91, 0.27], ["W", 8.32, 0.53, 11.11], ["W", 5.94, 3.47, 7.16], ["W", 0.47, 7.08, 3.28], ["W", 4.19, 0.35, 0.5], ["W", 4.53, 11.47, 5.88], ["W", 1.46, 0.16, 5.88], ["W", 6.45, 5.36, 0.72], ["W", 7.5, 5.76, 9.89], ["W", 10.67, 0.41, 2.91], ["W", 3.77, 7.79, 9.75], ["W", 8.78, 9.95, 7.51], ["W", 4.59, 8.0, 4.67], ["W", 11.62, 2.74, 1.16], ["W", 8.34, 2.71, 6.25], ["W", 6.62, 9.16, 5.95], ["W", 9.85, 1.68, 9.29], ["W", 1.2, 4.86, 2.01], ["W", 11.56, 4.34, 10.75], ["W", 3.95, 2.55, 9.17], ["W", 1.4, 3.54, 5.62], ["W", 10.78, 11.17, 5.81], ["W", 8.17, 1.25, 1.86], ["W", 0.58, 11.94, 1.32], ["W", 0.75, 10.55, 10.28], ["W", 3.46, 8.05, 7.16], ["W", 5.4, 6.09, 6.52], ["W", 7.3, 8.14, 3.34], ["W", 4.91, 10.23, 8.47], ["W", 7.0, 3.47, 3.13], ["W", 0.29, 6.3, 7.72], ["W", 4.94, 9.62, 11.36], ["W", 0.46, 2.05, 3.54], ["W", 2.89, 0.17, 8.28], ["W", 7.22, 2.2, 9.12], ["W", 2.65, 0.34, 3.11], ["W", 6.84, 11.21, 0.68], ["W", 11.13, 1.7, 6.42], ["W", 9.86, 5.69, 5.57], ["W", 9.95, 7.58, 3.38], ["W", 6.02, 5.86, 3.56], ["W", 5.61, 0.92, 2.7], ["W", 5.57, 0.26, 10.25], ["W", 3.66, 2.0, 6.15], ["W", 4.11, 5.38, 11.77], ["W", 7.28, 10.46, 9.88], ["W", 10.01, 3.07, 3.81], ["W", 7.4, 11.03, 3.65]]}, "notes_on_the_results": {"doubts": ["Above about 300 µΩ·cm, localisation and the functionals' too small gaps matter, so the true value may be far higher.", "Its Si atoms have on average 1.9 N within 2.2 Å. So fast a quench keeps much of the melt's chemical order, and a real film may have more such bonds, and another resistivity."]}, "run_times": ["melting and quenching, on the learned potential PET-MAD-XS, 3 runs (140 atoms): 1,046 to 1,164 s each on 4 vCPUs (Intel Xeon).", "relaxations with the learned potential PET-MAD, and not DFT, 3 runs (140 atoms): 33 to 67 s each on 4 vCPUs (AMD EPYC).", "PBEsol relaxation, in VASP, 7 runs (140 atoms): 322 to 1,966 s each on 32 vCPUs (AMD EPYC, Intel Xeon).", "r²SCAN single point with optical matrix elements, in VASP, 3 runs (140 atoms): 848 to 977 s each on 32 vCPUs (AMD EPYC).", "PBEsol single point with optical matrix elements, in VASP, 3 runs (140 atoms): 416 to 618 s each on 32 vCPUs (AMD EPYC, Intel Xeon).", "LDA single point with optical matrix elements, in VASP, 3 runs (140 atoms): 414 to 702 s each on 32 vCPUs (AMD EPYC, Intel Xeon)."]}